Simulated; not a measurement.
{"formula": "TiB2", "space_group": "P6/mmm", "property": "relaxed structure and ground state", "method": {"name": "RPBE", "program": "dft", "in_general": "The crystal is relaxed with density functional theory in a plane-wave PAW code, using RPBE, a GGA functional, with spin. DFT starts from a learned potential's guess (PET-MAD or PET-OMat) where that lies near the starting structure, and from the starting structure too where the guess goes far. A few collinear magnetic orders are tried wherever a moment survives, and the relaxation keeps the starting symmetry unless such an order lowers it. All this is at 0 K, for perfectly ordered crystals, without zero-point energy, spin–orbit coupling, a Hubbard U or long-range dispersion forces."}, "structure": {"cell": {"a": 3.049, "c": 3.247}, "sites": [["Ti", "1a", 0, 0, 0], ["B", "2d", "1/3", "2/3", 0.5]], "relaxed_in": "RPBE", "starting_structure": "a measured one from the Crystallography Open Database", "before_relaxation": {"space_group": "P6/mmm", "cell": {"a": 3.029, "c": 3.228}, "sites": [["Ti", "1a", 0, 0, 0], ["B", "2d", "1/3", "2/3", 0.5]]}}, "values": {"volume_Å3_per_atom": 8.71, "density_g_per_cm3": 4.41, "formation_energy_eV_per_atom": -1.036, "band_gap_eV": 0.0, "magnetic_order": "none"}, "measured": ["Measured at an unlisted temperature: a = 3.029 Å and c = 3.228 Å (Möhr et al., Zeitschrift für anorganische und allgemeine Chemie, 1996; COD 2002799). The relaxed volume is 1.9% larger."], "notes_on_the_results": {"notes": ["Relaxed TiB₂: space group P6/mmm, 3 atoms in the primitive cell, 8.71 Å³ per atom, 4.41 g/cm³", "Neighbours: Ti has 12 B at 2.39 Å and 8 Ti (6 at 3.05 and 2 at 3.25 Å). B has 3 B at 1.76 Å and 6 Ti at 2.39 Å.", "Formation energy: −1.036 eV per atom, from hcp Ti (space group P6_3/mmc) and α-rhombohedral B (space group R-3m).", "Magnetism: no moments. No lower state came from starting with parallel spins.", "Band gap (RPBE): none, so it is a metal. Its electrons could fill whole bands, but these overlap the next by at least 0.81 eV. The density of states at the Fermi level, averaged over about 0.1 eV, is 0.14 per eV per atom."]}, "run_times": {"this_calculation": ["RPBE single point, 4 runs (3 atoms): from 1 s (448 k-points, spin-polarised) to 3 s (1,584 k-points, spin-polarised, light settings) on 4 vCPUs, summing to 7 s.", "RPBE relaxation, 2 runs (3 atoms): 6 s (12×12×12 k-mesh, 6 steps) and 12 s (9,680 k-points, 5 steps) on 4 vCPUs.", "RPBE single point with band energies, 4 runs (3 atoms, 2,028 k-points): from 1 s (bands at 42 k-points) to 4 s (bands at 1,750 k-points) on 4 vCPUs, summing to 10 s.", "Together these used 2.3 vCPU-minutes."]}}